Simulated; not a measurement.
{"formula": "TlCuUS4", "space_group": "P2_1/m", "property": "magnetic ground state among collinear orders", "method": {"name": "r²SCAN", "program": "dft", "known_error": "On compounds of Ce, Yb and the actinides in our tests, it told rightly whether a magnet has a net moment or is an antiferromagnet in 29 of 41, and gave moments to 30 of 43 that have no magnetic order. Its competing phases and elements may have used any of our builds. Put on one zero, their energies agreed within 0.13 meV per atom in nine of ten, but about one magnetic run in fifty ended in another state."}, "notes": ["The moments are spins alone, and a site's is that within a sphere whose radius is about 0.4 of its atom's shortest bond.", "A label such as S1 counts that element's sites, in the structure's order.", "The values with spin–orbit coupling rest on a further run, with no atom moved and the spins started along c. All the others leave it out. A small change in an actinide's spin doesn't show that the coupling matters little.", "The polarisation is averaged over about 0.1 eV.", "A partly filled 5f shell has several states in r²SCAN, and a calculation can end in one that is up to 0.1 eV per atom above the lowest, with another gap and another ranking of the magnetic orders.", "The moments on uranium are the spins alone, without the orbital moment, which opposes the spin and is usually as large or larger. The real moments on uranium, and their order, may be quite different, or they may vanish.", "r²SCAN puts the filled 5f levels of uranium too high and the empty ones too low, which can close a gap, and then makes its magnetic order and spin polarisation unreliable.", "r²SCAN can give a metal moments that are too large, or that the real one lacks, and can choose the wrong order."], "caution": "Some of these results are doubtful; see the notes after them.", "values": {"magnetic_order": "ferromagnetic", "kind_of_order_is_decided_in_this_method": false, "net_moment_μB_per_formula_unit": 1.37, "magnetisation_T": 0.1, "site_moments_μB": {"U": 1.46, "S1": -0.07, "S2": -0.07}, "spin_polarisation_at_fermi_level_percent": 48, "with_spin_orbit": {"sizes_of_spin_moments_μB": {"U": 1.28}, "net_spin_moment_μB_per_formula_unit": 1.16}, "without_it_on_the_same_k_points": {"sizes_of_spin_moments_μB": {"U": 1.42}, "net_spin_moment_μB_per_formula_unit": 1.25}, "list_of_orders": [{"order": "spins opposed in none of the U–U pairs at 4.42 Å, none at 5.44 Å, none at 6.73 Å and all at 8.09 Å", "energy_meV_per_magnetic_atom": -0.1}, {"order": "parallel spins", "energy_meV_per_magnetic_atom": 0}, {"order": "spins opposed in all of the U–U pairs at 4.42 Å, none at 5.44 Å, all at 6.73 Å and all at 8.09 Å", "energy_meV_per_magnetic_atom": 1.7}, {"order": "spins opposed in all of the U–U pairs at 4.42 Å, none at 5.44 Å, all at 6.73 Å and none at 8.09 Å", "energy_meV_per_magnetic_atom": 5.0}, {"order": "spins opposed in half of the U–U pairs at 4.42 Å, all at 5.44 Å, none at 6.73 Å and half at 8.09 Å", "energy_meV_per_magnetic_atom": 15.3}]}, "structure": {"cell": {"a": 6.725, "b": 5.436, "c": 9.032, "beta": 107.45}, "sites": [["Tl", "2e", 0.2429, 0.25, 0.4528], ["Cu", "2e", 0.7398, 0.25, 0.8179], ["U", "2e", 0.228, 0.25, 0.9403], ["S", "2e", 0.9545, 0.25, 0.6692], ["S", "2e", 0.9231, 0.25, 0.0764], ["S", "4f", 0.48, 0.5195, 0.7993]], "relaxed_in": "r²SCAN", "starting_structure": "a calculated one from the Alexandria database"}, "ground_state": {"method": "r²SCAN", "program": "dft", "energy_above_hull_meV_per_atom": 54}, "notes_on_the_results": {"notes": ["By their coarse meshes of k-points, the list's energies can be several meV off.", "The magnetic order is undecided, since the lowest states are too close to rank with confidence. One of them has opposed spins and no net moment, and the values are for another. The pairs that S bridges at over 140° are U–S–U at 5.44 Å (140°).", "No state is clearly lower than this one, of those found from 17 collinear starts. The list's distances and energies, per U, are from rougher runs with fewer k-points, on the structure relaxed from parallel spins. With the full k-points, and relaxed only where that promised a gain, the best other state lies 0.1 meV per U lower. That is so slight that parallel spins are shown by convention. The list leaves out further states, from +8.0 up.", "Spin–orbit coupling takes the ground state's density of states at the Fermi level from 0.17 to 0.22 per eV per atom."]}}